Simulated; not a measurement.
{"material": "A free film of tetragonal (P4₂/nmc) HfO2 with (001) faces, 2 layers of cations thick, with its lattice free, bare", "series": ["A free film of tetragonal (P4₂/nmc) HfO2 with (001) faces, 2 layers of cations thick, bare. What changes is the strain.", "A free film of tetragonal (P4₂/nmc) HfO2 with (001) faces, with its lattice free, bare. What changes is the thickness.", "A free film of HfO2 with faces that come from the fluorite cube's {100}, 2 layers of cations thick, with its lattice free, bare. What changes is the phase and its face.", "A free film of a compound in the phase tetragonal (P4₂/nmc) with (001) faces, 2 layers of cations thick, with its lattice free, bare. What changes is the compound."], "method": "Plane-wave PAW DFT in VASP 6.6.1, with static nuclei and a 600 eV cutoff, on a neutral periodic film of Hf4O8 with 14 Å of vacuum and a dipole correction. It was cut from the crystal's r²SCAN+rVV10 structure (indexed on a cell of 3.565, 3.565 and 5.157 Å at 90.0°, 90.0° and 90.0°), with a face of 5.042 × 5.042 Å at 90.0°. Energies are on a 2×2 k-mesh that is shifted off Γ. Levels are on a 2×2 one with Γ, which can miss a band's edge, and so are HSE06's energies, as differences from r²SCAN+rVV10's. One-shot HSE06 is HSE06's energy and levels on r²SCAN+rVV10's orbitals, without self-consistency. There is no vibrational energy, substrate or electrode. It began as the film that was found at that lattice with the help of the learned potential PET-MAD, whose search is in its own record, and r²SCAN+rVV10 then relaxed its atoms and its face's cell, with steps from PET-MAD. Areas are those before that, and its bonds are compared with the crystal's with that strain undone. Every atom was free, with no symmetry. The other functionals' values are single points on that structure and on its crystal's. By our own marks, a film keeps its phase if at most a twentieth of its middle layers' bonds break, as few are new, and as vectors they lie within 0.3 Å of the crystal's on average, and keep 40% of the differences between their lengths. A bond that moves by over 1.2 Å counts as broken.", "known_errors": ["r²SCAN+rVV10's bare surface energies, as means over Wulff shapes, against 17 measured on oxides, nearly all by calorimetry on powders: 28% off on average (our mark is 25%), and 7 are too large in size; the changes between them are 79% off (mark 50%), and 37 of 49 go the right way. This missed our marks. The measurements disagree too: monoclinic ZrO2 has 3.45 J/m² by its heat of solution (Radha et al., 2009), and 1.93 by that of adsorbing water (Drazin and Castro, 2015).", "r²SCAN+rVV10's shifts of the outer atoms, against 18 from diffraction on TiO2, Al2O3, MgO and ZnO: 64% off on average (our mark is 40%), and 12 are too large in size; 16 of 18 have the right sign. This missed our marks.", "The crystals' ionisation energies in HSE06, one-shot or self-consistent, against 9 from photoemission on oxides and GaN: 7% off on average (our mark is 10%), and 3 are too large in size; the changes between them are 71% off (mark 50%), and 24 of 27 go the right way. This missed our marks.", "A search with twice the effort, from another seed, found a lower form, by over 0.02 J/m², in 0 of 40 bare films that keep their phase. The largest gain was 0.00 J/m², or 0% of their mean surface energy.", "The records give the forms so found, but a film with no such start may have missed as much.", "In PBEsol, Quantum ESPRESSO's energies for each area differ from VASP's by 1.1% on average, in 82 of our bare films.", "On average over the 348 of our bare HfO2 films that had both, one-shot HSE06 differs from self-consistent HSE06 by 0.3% in the energy for each area, +0.05 eV (+0.6%) in the ionisation energy and +0.13 eV (+2.5%) in the gap.", "Another code, our DFT code, with its own PAW files, puts the polar, antipolar and tetragonal crystals' r²SCAN+rVV10 energies over the monoclinic's within 2.1 meV per cation of VASP's, and within 3.5%."], "thickness_at_the_crystal's_density_nm": 0.52, "energies": {"about": "The film's energy over that of its crystal, for the area of its two faces, so it's their mean.", "surface_energy_J_per_m2": {"r²SCAN+rVV10": 1.016, "r²SCAN": 0.763, "PBEsol": 0.719, "LDA": 0.979, "one-shot HSE06": 0.594, "HSE06": 0.594, "spread_as_percent_of_the_main_value": 42}, "the_compound's_usual_phase": "monoclinic (P2₁/c)", "the_film's_energy_over_that_phase's_crystal_meV_per_cation": {"r²SCAN+rVV10": 933.5, "r²SCAN": 753.0, "PBEsol": 704.9, "LDA": 891.6, "one-shot HSE06": 626.6, "HSE06": 625.7}, "its_own_crystal's_part_of_that_meV_per_cation": {"r²SCAN+rVV10": 127.8, "r²SCAN": 147.5, "PBEsol": 134.8, "LDA": 114.6, "one-shot HSE06": 155.5, "HSE06": 154.7}}, "r²SCAN+rVV10_stress": {"principal_strains_percent": [9.64, -8.9], "energy_gained_by_freeing_the_lattice_meV_per_cation": 489.8}, "levels_eV": {"the_top's_vacuum_over_the_bottom's": {"r²SCAN+rVV10": 0.0, "r²SCAN": 0.0, "PBEsol": 0.0, "LDA": 0.0, "HSE06": 0.0}, "about_the_edges": "Against the vacuum beside each face. The film's own edges are its last filled and first empty levels, wherever in the film they lie. The crystal's edges are those of the bulk, placed by the mean potential at the middle layers' cations, so they leave out surface states and confinement.", "the_film's_own_edges": {"r²SCAN+rVV10": {"top": {"ionisation_energy": 8.76, "electron_affinity": 3.15}, "bottom": {"ionisation_energy": 8.76, "electron_affinity": 3.15}, "gap": 5.61}, "one-shot HSE06": {"top": {"ionisation_energy": 9.54, "electron_affinity": 2.63}, "bottom": {"ionisation_energy": 9.54, "electron_affinity": 2.63}, "gap": 6.91}, "HSE06": {"top": {"ionisation_energy": 9.54, "electron_affinity": 2.75}, "bottom": {"ionisation_energy": 9.54, "electron_affinity": 2.75}, "gap": 6.79}}, "the_crystal's_edges": {"r²SCAN+rVV10": {"top": {"ionisation_energy": 8.09, "electron_affinity": 2.93}, "bottom": {"ionisation_energy": 8.1, "electron_affinity": 2.93}, "gap": 5.17}, "one-shot HSE06": {"top": {"ionisation_energy": 8.81, "electron_affinity": 2.46}, "bottom": {"ionisation_energy": 8.81, "electron_affinity": 2.46}, "gap": 6.35}, "HSE06": {"top": {"ionisation_energy": 8.85, "electron_affinity": 2.6}, "bottom": {"ionisation_energy": 8.85, "electron_affinity": 2.6}, "gap": 6.25}}}, "r²SCAN+rVV10_structure": {"about": "Coordinations are Hoppe's effective ones, with their weighted bond lengths. An anion's charge is Bader's, with its hydrogens'. A face's anions are those down to 1.2 Å under its outer layer of cations.", "space_group_within_0.05_A": "Pmmn", "its_cut_leaves_two_like_faces": true, "the_crystal": {"coordination": 6.8, "bond_A": 2.143, "bader_charge_e": 2.67, "anions": ["8 O on 4 cations at 2.21 Å, -1.33 e"]}, "layers_of_cations_from_the_top": {"coordination": [4.9, 4.9], "bond_A": [2.043, 2.043], "bader_charge_e": [2.58, 2.58]}, "spacings_between_them_A": [2.389], "their_changes_from_the_crystal's_percent": [-7.4], "each_face's_anions_and_any_foreign_ones_inside": {"top": ["2 O on 2 cations at 1.95 Å, -1.22 e", "2 O on 4 cations at 2.21 Å, -1.37 e"], "bottom": ["2 O on 2 cations at 1.95 Å, -1.22 e", "2 O on 4 cations at 2.21 Å, -1.37 e"]}, "cell_A": [[5.061, 0.467, 0.0], [0.467, 5.061, 0.0], [0.0, 0.0, 18.5]], "fractional_positions": {"O": "0.2496 0.7480 0.6228; 0.7496 0.2479 0.6228; 0.7496 0.7479 0.5259; 0.2496 0.2479 0.5259; 0.7496 0.2479 0.4742; 0.2496 0.7479 0.4742; 0.7495 0.7478 0.3772; 0.2496 0.2478 0.3772", "Hf": "0.4996 0.4979 0.5646; 0.9996 0.9979 0.5646; 0.4996 0.9979 0.4354; 0.9996 0.4979 0.4354"}}, "run_times": ["a crystal's r²SCAN+rVV10 relaxation in VASP, with steps from PET-MAD, 6 runs (12 atoms): 264 to 519 s each on 8 vCPUs (AMD EPYC).", "a search of the faces with the learned potential PET-MAD, 2 runs (12 atoms): 115 to 143 s each on 16 vCPUs (AMD EPYC, Intel Xeon).", "a film's r²SCAN+rVV10 relaxation in VASP, with steps from PET-MAD, 6 runs (12 atoms): 115 to 755 s each on 8 vCPUs (AMD EPYC, Intel Xeon).", "a film's single points in VASP, in r²SCAN+rVV10, r²SCAN, PBEsol and the LDA, with Bader's charges by critic2 (12 atoms): 202 s on 8 vCPUs (AMD EPYC).", "a film's one-shot HSE06 single point in VASP, after one in r²SCAN+rVV10 (12 atoms): 97 s on 16 vCPUs (AMD EPYC).", "a film's HSE06 single point in VASP, after one in r²SCAN+rVV10 (12 atoms): 202 s on 16 vCPUs (Intel Xeon).", "a crystal's single points in VASP, in r²SCAN+rVV10, r²SCAN, PBEsol and the LDA, with Bader's charges by critic2, 2 runs (12 atoms): 239 to 288 s each on 8 vCPUs (AMD EPYC).", "a crystal's one-shot HSE06 single point in VASP, after one in r²SCAN+rVV10, 3 runs (12 atoms): 135 to 173 s each on 8 vCPUs (AMD EPYC).", "a crystal's HSE06 single point in VASP, after one in r²SCAN+rVV10 (12 atoms): 555 s on 16 vCPUs (AMD EPYC).", "a crystal's HSE06 single point in VASP, after one in r²SCAN+rVV10, 2 runs (12 atoms): 583 to 947 s each on 32 vCPUs (AMD EPYC).", "a crystal's r²SCAN+rVV10 relaxation in VASP, with steps from PET-MAD, 3 runs (12 to 24 atoms): 415 to 482 s each on 16 vCPUs (AMD EPYC).", "a crystal's single points in VASP, in r²SCAN+rVV10, r²SCAN, PBEsol and the LDA, with Bader's charges by critic2 (12 atoms): 176 s on 16 vCPUs (AMD EPYC)."]}